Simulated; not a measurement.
{"formula": "BaSrInNbO6", "space_group": "F-43m", "property": "band gap under pressure", "method": {"name": "r²SCAN, from cells of slightly less and more volume with the shape and atoms relaxed, at 0 K", "program": "dft", "known_error": "In our tests of r²SCAN on nine mostly stiff crystals without moments, the gap's dE/d ln V was on average 1.0 eV from the measured one and its dE/dP 7 meV per GPa, though a soft crystal's error per GPa can be many times that."}, "notes": ["The remaining notes are on the crystal's structure and ground state.", "In a wide-gap oxide of Ti, V, Nb, Ta, Mo or W, the gap in r²SCAN is typically 0 to 15% below the measured edge of absorption, by our tests."], "structure": {"cell": {"a": 8.243}, "sites": [["Ba", "4a", 0, 0, 0], ["Sr", "4b", 0.5, 0.5, 0.5], ["In", "4c", 0.25, 0.25, 0.25], ["Nb", "4d", 0.75, 0.75, 0.75], ["O", "24g", 0.5096, 0.25, 0.25]], "relaxed_in": "r²SCAN", "starting_structure": "a calculated one from the Materials Project"}, "values": {"gap_slope_with_pressure_meV_per_GPa": 22.8, "gap_slope_with_log_volume_eV": -3.65, "least_direct_gap_slope_with_log_volume_eV": -3.74, "hydrostatic_bulk_modulus_GPa": 160}, "ground_state": {"method": "r²SCAN", "program": "dft", "energy_above_hull_meV_per_atom": 23, "band_gap_eV": 4.1, "magnetic_order": "none"}, "notes_on_the_results": {"notes": ["With 2% less and more volume (steps of 0.02 in ln V), and the shape and atoms relaxed, the pressure changes by +3.35 and −3.05 GPa, which is a bulk modulus of 160 GPa.", "The r²SCAN gap changes by +74 meV when squeezed and by −72 meV when stretched, so dE/d ln V is −3.65 eV and dE/dP is 22.8 meV per GPa.", "The least direct gap changes by +76 meV when squeezed and by −74 meV when stretched, so its dE/d ln V is −3.74 eV and its dE/dP is 23.4 meV per GPa."]}, "run_times": {"this_property": ["r²SCAN relaxation in a fixed cell, 3 runs (10 atoms, 7×7×7 k-mesh): from 12 s (1 step) to 16 s (3 steps) on 4 vCPUs (AMD EPYC), summing to 43 s.", "r²SCAN single point with band energies, 3 runs (10 atoms, 4×4×4 k-mesh, bands at 23 k-points): 9 to 10 s each on 4 vCPUs (AMD EPYC), summing to 29 s.", "Together these used 4.8 vCPU-minutes."]}}